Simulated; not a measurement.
{"formula": "Pd7Te3", "space_group": "C2/m", "property": "electric field gradients and quadrupole couplings", "method": {"name": "r²SCAN", "program": "our DFT code", "known_error": "In our tests on 74 crystals, 83 quadrupole couplings of various elements lay typically 10% from the measured ones, and within 25% four times in five, though small ones can be far off."}, "notes": ["The gradients are for atoms at rest. Vzz is the tensor's principal value of largest size. A coupling is the size of eQVzz/h, for the isotope's tabulated quadrupole moment Q (Stone, IAEA, INDC(NDS)-0833, 2021). A site's number counts its element's sites in the structure's order.", "Spin–orbit coupling is left out, which can move the gradients at and beside Te. In our tests it moved some heavy elements' by next to nothing, and Bi's in Bi₂Se₃ by over half."], "caution": "Some of these results are doubtful; see the notes after them.", "values": {"sites": {"Pd1": {"Vzz_1e21_V_per_m2": -6.74, "asymmetry": 0.36, "Vzz_axis": "along b", "isotope": "105Pd", "quadrupole_coupling_size_MHz": 108, "highest_NQR_line_MHz": 31.5}, "Pd2": {"Vzz_1e21_V_per_m2": 2.78, "asymmetry": 0.04, "Vzz_axis": "at 15° to its shortest bond (to Te)", "isotope": "105Pd", "quadrupole_coupling_size_MHz": 44.3, "highest_NQR_line_MHz": 13.3}, "Pd3": {"Vzz_1e21_V_per_m2": -4.79, "asymmetry": 0.32, "Vzz_axis": "at 83° to its shortest bond (to Te)", "isotope": "105Pd", "quadrupole_coupling_size_MHz": 76.4, "highest_NQR_line_MHz": 22.5}, "Pd4": {"Vzz_1e21_V_per_m2": -5.98, "asymmetry": 0.71, "Vzz_axis": "at 82° to its shortest bond (to Te)", "isotope": "105Pd", "quadrupole_coupling_size_MHz": 95.5, "highest_NQR_line_MHz": 26.5}, "Te1": {"Vzz_1e21_V_per_m2": 5.35, "asymmetry": 0.62}, "Te2": {"Vzz_1e21_V_per_m2": -11.8, "asymmetry": 0.18}}}, "structure": {"cell": {"a": 15.413, "b": 4.371, "c": 5.635, "beta": 109.27}, "sites": [["Pd", "2a", 0, 0, 0], ["Pd", "4i", 0.1862, 0, 0.6481], ["Pd", "4i", 0.3792, 0, 0.7132], ["Pd", "4i", 0.4308, 0, 0.2435], ["Te", "2c", 0, 0, 0.5], ["Te", "4i", 0.1932, 0, 0.1603]], "relaxed_in": "r²SCAN", "starting_structure": "a calculated one from the Alexandria database"}, "ground_state": {"method": "r²SCAN", "program": "our DFT code", "energy_above_hull_meV_per_atom": 102, "magnetic_order": "none"}, "notes_on_the_results": {"notes": ["By Löwdin's projections, Pd1's d orbitals hold 9.39 electrons, and dxy + dx²−y² − (dxz + dyz)/2 − dz² is −0.14, with z along the axis of Vzz; Pd3's d orbitals hold 9.42 electrons, and dxy + dx²−y² − (dxz + dyz)/2 − dz² is −0.12, with z along the axis of Vzz; Pd4's d orbitals hold 9.44 electrons, and dxy + dx²−y² − (dxz + dyz)/2 − dz² is −0.12, with z along the axis of Vzz. These counts move charge from anions to cations, so they compare only between sites with like neighbours, and to about 0.03 electron. A positive imbalance makes Vzz more positive, but uneven p orbitals, which aren't counted, often outweigh it.", "The gradient at Pd1, Pd2, Pd3 and Pd4 is what is left of large parts that cancel. In our repeats of gradients over 0.3 × 10²¹ V/m² that passed our other checks, our DFT code's and VASP's sizes differed by over a quarter at 3 of 36 sites of Pd and 12 of 55 of Pt.", "At Te1 and Te2, a coarser mesh of k-points may change the gradient by up to a quarter, or by 0.04 × 10²¹ V/m² where it is small."]}, "run_times": {"this_property": ["Our DFT code, r²SCAN single point with electric field gradients, 2 runs (10 atoms): 25 s (1,125 k-points) and 58 s (2,700 k-points) on 16 vCPUs (AMD EPYC).", "Our DFT code, r²SCAN single point (10 atoms, 540 k-points): 18 s on 16 vCPUs (AMD EPYC).", "Together these used 27 vCPU-minutes."]}}